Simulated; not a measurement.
{"formula": "CsRuTeO6", "space_group": "Imma", "property": "relaxed structure and formation energy", "method": {"name": "r²SCAN", "program": "dft", "known_error": "On oxides and halides in our tests, it missed measured formation enthalpies by 0.07 eV per atom and volumes by 1% on average. Its competing phases and elements may have used any of our builds. Put on one zero, their energies agreed within 0.13 meV per atom in nine of ten, but about one magnetic run in fifty ended in another state."}, "notes": ["A learned potential took the relaxation's first steps, and DFT finished it. No distortion of lower symmetry was looked for, except any that an order of spins or orbitals brings, so the crystal may be unstable against one.", "The values with spin–orbit coupling rest on a further run, with no atom moved and the spins started along c. All the others leave it out.", "The hull is built from a list of measured and predicted phases of these elements, in the same method. Most of those were relaxed by a learned potential and then loosely by DFT, which in a few left the potential's cell as it was.", "In our tests the cohesive energies of 22 transition metals missed by 0.4 eV per atom on average, and a compound carries its elements' errors in proportion.", "A label such as O1 counts that element's sites, in the structure's order.", "The formation energy is relative to bcc Cs, hcp Ru, trigonal Te and O₂ molecules.", "Our list of phases has no other structure of this formula, so none was compared.", "Its gap is called direct or indirect in the zone of the magnetic cell, which is twice as large as the crystal's primitive cell and folds its bands.", "The magnetic orders were compared without spin–orbit coupling, which is strong on Ru, and can change which is lowest.", "r²SCAN can choose the wrong magnetic order, or give one to a crystal that really has none."], "caution": "Some of these results are doubtful; see the notes after them.", "structure": {"cell": {"a": 7.169, "b": 7.221, "c": 10.174}, "sites": [["Cs", "4e", 0, 0.25, 0.6182], ["Ru", "4c", 0.25, 0.25, 0.25], ["Te", "4a", 0, 0, 0], ["O", "4e", 0, 0.25, 0.3056], ["O", "4e", 0, 0.25, 0.9272], ["O", "16j", 0.1962, 0.0555, 0.1214]], "relaxed_in": "r²SCAN", "before_relaxation": {"source": "a guess, made by putting other elements into another crystal's structure, and relaxing or resizing it with learned potentials", "space_group": "Imma", "cell": {"a": 7.125, "b": 7.303, "c": 10.22}, "sites": [["Cs", "4e", 0, 0.25, 0.6214], ["Ru", "4c", 0.25, 0.25, 0.25], ["Te", "4a", 0, 0, 0], ["O", "4e", 0, 0.25, 0.2902], ["O", "4e", 0, 0.25, 0.9278], ["O", "16j", 0.2014, 0.0542, 0.1216]]}}, "values": {"formation_energy_eV_per_atom": -1.318, "energy_above_hull_meV_per_atom": 0, "cohesive_energy_eV_per_atom": 4.24, "band_gap_eV": 0.93, "gap_is_direct": false, "least_direct_gap_eV": 1.03, "density_g_per_cm3": 5.77, "volume_Å3_per_atom": 14.63, "magnetic_order": "antiferromagnetic", "kind_of_order_is_decided_in_this_method": true, "net_moment_μB_per_formula_unit": 0.0, "formation_energy_with_spin_orbit_eV_per_atom": -1.311, "band_gap_with_spin_orbit_eV": 0.92, "dimensions_of_bonding": 3, "is_polar": false, "nearest_neighbours_Å": {"Ru–O": 1.88, "Te–O": 1.91, "Cs–O": 3.1}, "neighbours": {"Cs": "18 O at 3.10 to 3.72 Å", "Ru": "6 O (2 at 1.88 and 4 at 1.96 Å) [RuO₆ octahedron]", "Te": "6 O (4 at 1.91 and 2 at 1.95 Å) [TeO₆ octahedron, angles 85 to 95°]", "O1": "2 Ru at 1.88 Å (145° apart) and 1 Cs at 3.18 Å", "O2": "2 Te at 1.95 Å (135° apart) and 3 Cs (1 at 3.14 and 2 at 3.61 Å)", "O3": "1 Te at 1.91 Å, 1 Ru at 1.96 Å (Te–O–Ru 137°) and 2 Cs at 3.10 and 3.56 Å"}, "shortest_distances_of_other_pairs_Å": {"Ru–Ru": 3.58}, "lowest_mixture_of_other_formulas": [{"formula": "Cs2RuTe3O12", "space_group": "R-3m", "share_of_atoms": 0.667, "formation_energy_eV_per_atom": -1.334, "structure_is_by_analogy": true}, {"formula": "CsRuO4", "space_group": "Pnma", "share_of_atoms": 0.222, "formation_energy_eV_per_atom": -1.235, "structure_is_by_analogy": true}, {"formula": "RuO2", "space_group": "P4_2/mnm", "share_of_atoms": 0.111, "formation_energy_eV_per_atom": -1.193, "structure_is_from": "the Materials Project"}], "energy_above_that_mixture_meV_per_atom": -22}, "notes_on_the_results": {"notes": ["Through its 6 O, Ru shares corners with 2 Ru (Ru–O–Ru 145°) and 4 Te. Through its 6 O, Te shares corners with 4 Ru and 2 Te (Te–O–Te 135°). That count leaves out Cs.", "Without a U, the gap in r²SCAN of a compound with moments on an open d shell can be several times too narrow."]}, "run_times": {"relaxation_and_ground_state": ["The learned potential PET-MAD, first guess at the structure, which DFT may not use (18 atoms): 12 s on 4 vCPUs (AMD EPYC).", "r²SCAN single point, 6 runs (18 atoms): from 7 s (48 k-points, light settings) to 29 s (4×4×4 k-mesh, spin-polarised, light settings) on 4 vCPUs, summing to 1.7 min.", "r²SCAN single point, 11 runs (spin-polarised): from 8 s (36 atoms, 24 k-points, light settings) to 46 s (72 atoms, 12 k-points, light settings) on 16 vCPUs, summing to 2.9 min.", "r²SCAN relaxation, 4 runs (spin-polarised): from 34 s (36 atoms, 32 k-points, 7 steps) to 41 s (72 atoms, 16 k-points, 6 steps) on 16 vCPUs, summing to 2.5 min.", "r²SCAN single point with band energies, 3 runs (36 atoms, spin-polarised): from 16 s (24 k-points, bands at 12 k-points) to 44 s (72 k-points, bands at 75 k-points) on 16 vCPUs (AMD EPYC), summing to 96 s.", "r²SCAN+SOC single point with band energies (36 atoms, 24 k-points, bands at 12 k-points): 52 s on 16 vCPUs (AMD EPYC).", "Together these used 2.2 vCPU-hours."]}}